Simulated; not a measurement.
{"formula": "Na4La3CeS8", "space_group": "R-3m", "property": "lattice thermal conductivity", "of": {"temperature_K": 600}, "method": {"name": "the phonons' Boltzmann equation with three-phonon, four-phonon and isotope scattering but none by spins, and wave-like tunnelling between branches, on forces from r²SCAN+rVV10", "program": "The DFT code, phono3py 4.13 and FourPhonon 1.3, with our own scripts for the force constants", "known_error": "In our test of r²SCAN near 300 K on 7 crystals with such strongly damped phonons, it was typically a factor of 1.4 from the measured value, and mostly too low. None of those was a metal or a magnet, or held hydrogen."}, "notes": ["La and Ce are ordered here on sites with like surroundings, over which a real sample may mix them at random. The conductivity is the ordered model's. Scattering by disorder is left out, so the disordered alloy's may be several times lower, above all where it mixes unlike masses.", "The conductivity is a mean over directions, for the perfect lattice as it is at 0 K, whether or not that survives to this temperature.", "The force constants were fitted to the forces in 84 randomly displaced supercells, with Born charges found by perturbation theory with PBEsol+U, on the crystal as relaxed in that, with a U of 4 eV on Ce.", "The forces are those of the ferromagnetic state that was calculated, at 0 K. Heat that the spins carry is left out, and so is their scattering of phonons. That scattering would lower the lattice's part, above all where the spins are disordered. In our test at 300 K, MnF₂, MnO and MnTe, and NiO and Fe₂O₃ with a U, came out at 0.7 to 1.4 times their measured conductivities, but Cr₂O₃ at 3.4 times.", "The strongest bonds set the cubic forces' share, which says little of a loosely held atom.", "The carriers' medians are weighted by the heat that each mode carries, and that of the free path needn't be the product of the other two. These medians follow whichever modes still carry the heat, so more scattering can raise them.", "Branches are counted from the lowest at each wavevector.", "The phonons' mesh has 441 wavevectors, and a listed mode's share of the heat is that of all its equivalent wavevectors together. The modes nearest Γ also stand for the longer waves that the mesh misses, so their shares, and those of the lowest frequencies, depend on the mesh. The four-phonon rates are sampled at random, so the lifetime and share of a mode that is scattered mostly that way can be far off.", "Tunnelling between branches is in the conductivity, and is left out of the shares of the heat and of the medians.", "This cell is nearly made up of copies of a smaller one, whose branches it folds together, so tunnelling's share isn't settled. In our test, on structures that a learned potential relaxed and with its forces, practically pure MgO, Si and AlN in cells of 16 to 64 atoms got 11 to 25% less conductivity than in their own cells, and up to 22% of it counted as tunnelling, against under 1%.", "An element's sites are numbered in the order in which the structure lists them.", "The heat capacity and the diffusivity too are the vibrations' alone.", "Wavevectors q are in the reciprocal axes of the conventional cell.", "The remaining notes are on the crystal's structure and ground state.", "r²SCAN leaves the 4f electron of trivalent Ce at the Fermi level, which can make an insulator a metal. A partly filled 4f shell has several states in r²SCAN, and a calculation can end in one that is up to 0.1 eV per atom above the lowest.", "r²SCAN+rVV10 can choose the wrong magnetic order, or give one to a crystal that really has none."], "caution": "Some of these results are doubtful; see the notes after them.", "structure": {"cell": {"a": 8.39, "c": 19.649}, "sites": [["Na", "3a", 0, 0, 0], ["Na", "9e", 0.5, 0, 0], ["La", "9d", 0.5, 0, 0.5], ["Ce", "3b", 0, 0, 0.5], ["S", "6c", 0, 0, 0.2465], ["S", "18h", 0.1654, 0.8346, 0.5795]], "relaxed_in": "r²SCAN+rVV10", "starting_structure": "a calculated one from the Alexandria database"}, "values": {"conductivity_W_per_m_K": 1.7, "conductivity_by_axis_W_per_m_K": {"a": 2.0, "b": 2.0, "c": 1.1}, "isotopically_pure_conductivity_W_per_m_K": 1.7, "conductivity_in_100_nm_grains_W_per_m_K": 1.4, "conductivity_by_axis_within_one_100_nm_grain_W_per_m_K": {"a": 1.7, "b": 1.7, "c": 0.71}, "frequency_below_which_heat_is_carried_in_100_nm_grains_cm-1": {"50%": 66, "90%": 109}, "percent_of_heat_by_the_lowest_three_branches_in_100_nm_grains": 49, "lattice_thermal_diffusivity_mm2_per_s": 1.0, "isochoric_heat_capacity_MJ_per_m3_K": 1.63, "heat_carriers": {"median_free_path_nm": 10, "median_speed_km_per_s": 2.4, "median_lifetime_ps": 3.9, "percent_of_heat_capacity_that_carries_half_the_heat": 1.5}, "frequency_below_which_heat_is_carried_cm-1": {"50%": 57, "90%": 106}, "percent_of_heat_by_frequency_cm-1": {"0 to 20": 4, "20 to 40": 35, "40 to 60": 15, "60 to 80": 15, "80 to 100": 17, "100 to 120": 9, "120 to 140": 1, "over 140": 4}, "percent_of_heat_by_branch": {"1": 17, "2": 20, "3": 21, "4": 5, "5": 2, "6": 5, "7 to 48": 31}, "modes_that_carry_the_most_heat": [{"branch": 3, "at": "q = (1/7, 0, 0)", "equivalent_wavevectors": 6, "frequency_cm-1": 33, "speed_km_per_s": 5.0, "lifetime_ps": 13, "percent_of_heat": 5.8}, {"branch": 1, "at": "q = (0, 1/7, 1/3)", "equivalent_wavevectors": 6, "frequency_cm-1": 21, "speed_km_per_s": 2.3, "lifetime_ps": 69, "percent_of_heat": 5.5}, {"branch": 2, "at": "q = (0, 1/7, 1/3)", "equivalent_wavevectors": 6, "frequency_cm-1": 23, "speed_km_per_s": 2.6, "lifetime_ps": 52, "percent_of_heat": 5.3}, {"branch": 3, "at": "q = (0, 0, 1/3)", "equivalent_wavevectors": 2, "frequency_cm-1": 21, "speed_km_per_s": 3.7, "lifetime_ps": 62, "percent_of_heat": 4.7}, {"branch": 1, "at": "q = (1/7, 0, 2/3)", "equivalent_wavevectors": 6, "frequency_cm-1": 32, "speed_km_per_s": 2.3, "lifetime_ps": 42, "percent_of_heat": 2.8}, {"branch": 2, "at": "q = (1/7, 0, 0)", "equivalent_wavevectors": 6, "frequency_cm-1": 19, "speed_km_per_s": 2.9, "lifetime_ps": 14, "percent_of_heat": 2.2}, {"branch": 3, "at": "q = (1/7, 0, 1/3)", "equivalent_wavevectors": 6, "frequency_cm-1": 38, "speed_km_per_s": 4.4, "lifetime_ps": 5.9, "percent_of_heat": 1.8}, {"branch": 2, "at": "q = (0, 2/7, 1/3)", "equivalent_wavevectors": 6, "frequency_cm-1": 39, "speed_km_per_s": 2.5, "lifetime_ps": 22, "percent_of_heat": 1.6}], "heat_capacity_weighted_anharmonic_linewidth_percent_of_frequency": 6.4, "that_linewidth_without_four_phonon_scattering_percent": 3.7, "cubic_forces_at_classical_thermal_displacements_percent_of_harmonic": 26, "four_phonon_percent_of_heat_carrying_phonons_scattering": 16, "tunnelling_percent_of_conductivity": null}, "ground_state": {"method": "r²SCAN+rVV10", "program": "dft", "energy_above_hull_meV_per_atom": 0, "magnetic_order": "ferromagnetic", "kind_of_order_is_decided_in_this_method": false}, "notes_on_the_results": {"notes": ["The conductivity would be 19% higher without four-phonon scattering, and unchanged in the relaxation-time approximation.", "Our own correction for the longest sound waves, which phono3py's mesh samples poorly, gives 10% of the conductivity.", "The grains' walls are taken to scatter every phonon. The conductivity in grains includes 0.24 W/(m K) of tunnelling, which was calculated again with the walls' scattering added to the modes' widths. The values by axis within one grain include tunnelling.", "Tunnelling isn't calculated again for the mean values without four-phonon scattering and with one isotope of each element, but is held at 0.24 W/(m K).", "By the fitted force constants, the lowest optical mode at Γ is 62 cm⁻¹, moving the atoms mostly along c, with 79% of its kinetic energy on La and 13% on S (10% on S2); and the lowest mode of the waves that double the cell, at q = (0, 0, 3/2), is 44 cm⁻¹, moving the atoms mostly perpendicular to c, with 57% of its kinetic energy on La, 23% on S (17% on S2) and 20% on Ce. A mode can be low because its atoms are heavy, so these shares needn't show which atom is held most loosely.", "At 600 K its phonons are strongly damped. Heat then also shifts their frequencies, which is left out, and can change the value by a third or more.", "A separate calculation of its harmonic spectrum, by frozen waves, found no imaginary mode at its own wavevectors.", "The remaining notes are on the crystal's structure and ground state.", "The magnetic order is undecided, since the lowest states are too close to rank with confidence. The spins lie 8.1 Å or more apart and hardly couple, so they would be paramagnetic at all but the lowest temperatures.", "Beside the open 4f shell of trivalent Ce, the gap in r²SCAN+rVV10 usually opens at the 4f levels, and one of this size was typically a third of HSE06's in our tests."]}, "run_times": {"this_property": ["Drawing of randomly displaced supercells: 2 s on 4 vCPUs (AMD EPYC).", "r²SCAN+rVV10 single point, 88 runs (spin-polarised): from 14 s (48 atoms, 4 k-points) to 2.0 min (48 atoms, 18 k-points) on 16 vCPUs, summing to 67 min.", "PBEsol+U single point, 5 runs (16 atoms, spin-polarised): from 5 s (16 k-points, light settings) to 18 s (98 k-points) on 4 vCPUs (AMD EPYC), summing to 46 s.", "PBEsol+U search for the lowest filling of the orbitals, 2 runs (16 atoms, 9 k-points, spin-polarised, light settings): 6 to 15 s each on 4 vCPUs (AMD EPYC).", "PBEsol+U relaxation (16 atoms, 3×3×3 k-mesh, spin-polarised, 5 steps): 59 s on 4 vCPUs (AMD EPYC).", "PBEsol+U single point with band energies, 2 runs (16 atoms, 98 k-points, spin-polarised): 9 s (bands at 25 k-points) and 14 s (bands at 36 k-points) on 16 vCPUs (AMD EPYC).", "PBEsol+U DFPT permittivity and Born charges with their ground state (16 atoms, 50 k-points, 144-point k-mesh for the field's response in a reduced basis, spin-polarised): 2.0 min on 16 vCPUs (AMD EPYC).", "phono3py and FourPhonon, phonon Boltzmann transport with three-phonon scattering and randomly sampled four-phonon processes, after a fit of force constants to given forces (16 atoms, 441 three-phonon q-points): 2.8 min on 16 vCPUs (AMD EPYC).", "Together these used 19 vCPU-hours."]}}